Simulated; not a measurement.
{"formula": "Rh3PdPt12", "space_group": "P4/mmm", "property": "orbital make-up of the electronic states", "method": {"name": "r²SCAN, with Löwdin's projections of the states", "program": "our DFT code", "known_error": "In our tests on 61 crystals, our DFT code and VASP agreed within 0.05 eV on a centre and 1 point on a share nine times in ten, but another choice of orbitals often changes a share by 10 to 60% of itself, and typically moves a centre by 0.1 eV, or by 0.3 for an early metal's d and 0.7 for a metal's p."}, "notes": ["Our DFT code projects the states on free atoms' orbitals, made orthogonal by Löwdin's method, and our own script averages over energy, so counts and shares are approximate.", "A shell's centre is the mean energy of the middle 80% of its filled states, over all its element's atoms, and its marks are the means around their 10% and 90% points. Its count includes its share of the bonds, so a formally empty shell has one too.", "Energies are from the Fermi level, and states are counted down to −12 eV. A shell may have gaps between its marks, so its centre is a mean and needn't be a level. Weight in a distant band can pull a mark far out, and the centre too.", "Densities of states are of both spins, and are converged to about 5%, except beside narrow peaks and in dips. Those at the Fermi level are averaged over about 0.1 eV, so beside a steep edge they take in its tail.", "The rest of the states lies in shells that aren't named, such as most elements' outer s, or in no orbital, as between the atoms. Most metals' empty p shells aren't projected on, so their neighbours' counts and shares take in part of that weight.", "These states are calculated without spin–orbit coupling, which would split Pt 5d.", "The remaining notes are on the crystal's structure and ground state.", "r²SCAN can give a metal moments that are too large, or that the real one lacks, and can choose the wrong order."], "caution": "The crystal's structure or ground state is in some doubt; see the notes after the results.", "structure": {"cell": {"a": 3.915, "c": 15.68}, "sites": [["Rh", "1a", 0, 0, 0], ["Rh", "2g", 0, 0, 0.2488], ["Pd", "1b", 0, 0, 0.5], ["Pt", "1c", 0.5, 0.5, 0], ["Pt", "1d", 0.5, 0.5, 0.5], ["Pt", "2h", 0.5, 0.5, 0.249], ["Pt", "4i", 0, 0.5, 0.1245], ["Pt", "4i", 0, 0.5, 0.3729]], "relaxed_in": "r²SCAN", "starting_structure": "a calculated one from the Alexandria database"}, "values": {"filled_shells": {"Rh 4d": {"electrons_per_atom": 8.2, "centre_eV": -2.67, "lower_mark_eV": -5.8, "upper_mark_eV": -0.4}, "Pd 4d": {"electrons_per_atom": 9.2, "centre_eV": -2.87, "lower_mark_eV": -5.6, "upper_mark_eV": -0.6}, "Pt 5d": {"electrons_per_atom": 8.9, "centre_eV": -3.54, "lower_mark_eV": -6.1, "upper_mark_eV": -0.7}}, "states_at_the_fermi_level_per_eV_per_atom": 1.27, "mean_states_per_eV_per_atom_in_ranges_from_the_fermi_level": {"−1.5 to 0 eV": 1.3, "−0.3 to 0 eV": 1.49, "0 to 0.3 eV": 1.23, "0 to 1.5 eV": 0.66}, "shares_at_the_fermi_level_percent": {"Pt 5d": 66, "Rh 4d": 24, "Pd 4d": 4, "the rest": 5}, "states_at_the_fermi_level_per_eV_per_atom_of_its_element": {"Rh 4d": 1.65, "Pd 4d": 0.91, "Pt 5d": 1.13}}, "ground_state": {"method": "r²SCAN", "program": "our DFT code", "energy_above_hull_meV_per_atom": 6, "magnetic_order": "ferromagnetic"}, "notes_on_the_results": {"notes": ["Within 1.5 eV of the Fermi level the density of states, per eV and atom and averaged over about 0.1 eV, is highest (1.61) at −0.30 eV. Within 1.5 eV of the Fermi level it is lowest (0.23) at +1.30 eV.", "The remaining notes are on the crystal's structure and ground state.", "The ground state leaves out spin–orbit coupling, which is strong on Rh, and can change or remove the moments, and with them the order and any gap."]}, "run_times": {"this_property": ["Our DFT code, r²SCAN single point with density of states, 2 runs (16 atoms, 1,445-point k-mesh for the density of states, spin-polarised): 2.3 min (243 k-points) and 3.6 min (784 k-points) on 16 vCPUs (Intel Xeon)."]}}